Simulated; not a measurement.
{"formula": "TiVS4", "space_group": "C2/m", "property": "band gap", "method": {"name": "HSE06, without phonons or spin–orbit coupling", "program": "dft", "known_error": "In our tests HSE06 left no gap in two magnets that are measured to have one of about 1 eV or more."}, "notes": ["The calculation keeps the crystal's symmetry, so it could miss a gap that needs orbitals or charges to order, or atoms to pair.", "The remaining notes are on the crystal's structure and ground state.", "Without a U, r²SCAN+rVV10 can turn an insulating sulfide or selenide with moments into a metal, as r²SCAN did GaV₄S₈ in our tests, though most such metals had no gap in HSE06 either.", "r²SCAN+rVV10 can give a metal moments that are too large, or that the real one lacks, and can choose the wrong order."], "caution": "The crystal's structure or ground state is in some doubt; see the notes after the results.", "structure": {"cell": {"a": 12.859, "b": 3.325, "c": 5.772, "beta": 116.45}, "sites": [["Ti", "2a", 0, 0, 0], ["V", "2d", 0, 0.5, 0.5], ["S", "4i", 0.1226, 0, 0.4607], ["S", "4i", 0.3757, 0, 0.0454]], "relaxed_in": "r²SCAN+rVV10", "starting_structure": "a calculated one from the Alexandria database"}, "values": {"band_gap_eV": 0.0}, "ground_state": {"method": "r²SCAN+rVV10", "program": "dft", "energy_above_hull_meV_per_atom": 35, "band_gap_eV": 0.0, "magnetic_order": "ferromagnetic", "kind_of_order_is_decided_in_this_method": false}, "notes_on_the_results": {"notes": ["The valence and conduction bands overlap, by at least 0.28 eV.", "It isn't counted as a half-metal in HSE06: the minority spin has a gap of 0.39 eV, but the Fermi level lies at or beyond its lower edge.", "The remaining notes are on the crystal's structure and ground state.", "The magnetic order is undecided, since the lowest states are too close to rank with confidence."]}, "run_times": {"this_property": ["HSE06 single point with band energies, 2 runs (6 atoms, 135 k-points, bands at 11 k-points, spin-polarised): 41 to 47 s each on 16 vCPUs (AMD EPYC).", "PBEsol+U single point, 4 runs (6 atoms, 36 k-points, spin-polarised): 6 to 13 s each on 4 vCPUs (AMD EPYC), summing to 34 s.", "PBEsol+U search for the lowest filling of the orbitals (6 atoms, 36 k-points, spin-polarised, light settings): 13 s on 4 vCPUs (AMD EPYC).", "Together these used 27 vCPU-minutes."]}}